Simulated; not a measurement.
{"formula": "Cs2CdU3S8", "space_group": "R3m", "property": "band gap", "method": {"name": "HSE06, without phonons or spin–orbit coupling", "program": "dft", "known_error": "We have no test on such magnets, and in our tests on four magnetic dioxides of actinides HSE06 missed the measured gap by 0.3 eV on average."}, "notes": ["Spin–orbit coupling, which is left out, splits a partly filled f shell, and may change this gap markedly.", "The remaining notes are on the crystal's structure and ground state.", "A partly filled 5f shell has several states in r²SCAN, and a calculation can end in one that is up to 0.1 eV per atom above the lowest, with another gap and another ranking of the magnetic orders.", "The ground state's moments on uranium are the spins alone, without the orbital moments that spin–orbit coupling brings. The real moments on uranium, and their order, may be quite different, or they may vanish.", "r²SCAN puts the filled 5f levels of uranium too high and the empty ones too low, so the real gap may be much wider than r²SCAN's.", "r²SCAN+rVV10 can choose the wrong magnetic order, or give one to a crystal that really has none."], "caution": "The crystal's structure or ground state is in some doubt; see the notes after the results.", "structure": {"cell": {"a": 7.996, "c": 25.49}, "sites": [["Cs", "3a", 0, 0, 0], ["Cs", "3a", 0, 0, 0.3482], ["Cd", "3a", 0, 0, 0.5085], ["U", "9b", 0.1654, 0.8346, 0.8321], ["S", "3a", 0, 0, 0.2194], ["S", "3a", 0, 0, 0.7751], ["S", "9b", 0.1631, 0.8369, 0.1097], ["S", "9b", 0.1724, 0.8276, 0.5575]], "relaxed_in": "r²SCAN+rVV10", "starting_structure": "a calculated one from the Alexandria database"}, "values": {"band_gap_eV": 2.16, "gap_type": "direct", "valence_top_at": "Γ", "conduction_bottom_at": "Γ", "least_direct_gap_eV": 2.16, "band_gap_with_spin_orbit_eV": null}, "ground_state": {"method": "r²SCAN+rVV10", "program": "dft", "energy_above_hull_meV_per_atom": 43, "band_gap_eV": 0.37, "band_gap_with_spin_orbit_eV": 0.3, "magnetic_order": "ferromagnetic", "kind_of_order_is_decided_in_this_method": false}, "notes_on_the_results": {"notes": ["Both edges belong to the majority spin.", "HSE06 with spin–orbit coupling isn't set up here for magnets. The change that the coupling makes in r²SCAN+rVV10 would leave a gap of 2.09 eV, but what it does to this partly filled shell there needn't hold in HSE06.", "The remaining notes are on the crystal's structure and ground state.", "The magnetic order is undecided, since the lowest states are too close to rank with confidence."]}, "run_times": {"this_property": ["HSE06 single point with band energies, 2 runs (14 atoms, 16 k-points, spin-polarised): 8.8 min (bands at 4 k-points) and 26 min (bands at 5 k-points) on 16 vCPUs.", "PBEsol+U single point, 2 runs (14 atoms, 2×2×2 k-mesh, spin-polarised): 40 s to 4.9 min each on 4 vCPUs (Intel Xeon).", "PBEsol+U search for the lowest filling of the orbitals (14 atoms, 2×2×2 k-mesh, spin-polarised, light settings): 11 min on 4 vCPUs (Intel Xeon).", "Together these used 10 vCPU-hours."]}}